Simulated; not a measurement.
{"fragment": "CH3CH", "formula": "C2H4", "face": "Rh(100)", "about": "Part of a network of reactions for the thermal atomic layer deposition of Rh on itself. The slab was cut from the crystal at rev-vdW-DF2's lattice (a = 3.811 Å), and is 7.6 Å thick, with its lowest 60% of atoms held. In rev-vdW-DF2 its surface energy is 14% above that of the lowest face that was tried, (111). In rev-vdW-DF2's tests of this slab with Cl, CO and an adatom, a finer k-mesh than the energies' moved an energy of adsorption by up to 0.01 eV (0.6%), a wider cell (where the site was the same) by 0.007 eV (0.4%), and more held layers by 0.02 eV (1.1%), where the percentages are of those energies' mean size.", "method": "Plane-wave PAW DFT. rev-vdW-DF2 made the structures and vibrations, from starts that learned potentials proposed, and r²SCAN+rVV10, optB88-vdW and RPBE are single points on those structures. optB88-vdW is close kin to rev-vdW-DF2, so their agreement shows little, and RPBE has no dispersion, so it binds large fragments too weakly. A star marks what is adsorbed. Each fragment is alone in its cell on a clean face, where a film that grows is crowded and rough. Energies are electronic, with no zero-point energy unless they say so. The slab is Rh80, with its lowest 48 atoms held, in a cell of 1.16 nm² by 25 Å, with a dipole correction. Its k-mesh is 2×2 shifted for structures and 3×3 for energies, which are extrapolated from a Gaussian smearing of 0.2 eV. Each energy had a search for lower electronic states. rev-vdW-DF2's also tested for a magnet, and the other methods have spin only where it found one. Free molecules and solids were relaxed in rev-vdW-DF2 too, in cells and meshes of their own, and each method has one cutoff for them and the slab. Atoms count as bonded within 1.22 times the sum of their covalent radii plus 0.1 Å, and hollows of different stacking aren't told apart. Wavenumbers are with the slab held still, so by the reduced mass the stretch of a bond to one of its atoms is too low, by up to about half where that atom is much the lighter.", "search": "The learned potential PET-MAD relaxed 40 starts, which were made by docking it at random sites. It then tried 16 changes to the lowest. Another learned potential relaxed 96 more starts. DFT relaxed 5 of the proposed structures.", "known_errors": ["Against 9 binding energies of H, O and small molecules on Ru, Rh and Ir, derived from measurements, the mean absolute error was 0.33 eV (29% of the mean size) in rev-vdW-DF2, 0.49 (43%) in r²SCAN+rVV10, 0.33 (29%) in optB88-vdW and 0.29 (25%) in RPBE. In rev-vdW-DF2, all of them were too strong. RPBE's error is mostly that of NH₃ and two alkanes, which it binds too weakly or not at all. In rev-vdW-DF2, 7 differences between them of over 0.2 eV (0.61 on average) were 25% off, and 100% had the right sign. So rev-vdW-DF2 missed our pass mark (0.2 eV and 25%, with differences under 50% off and 85% right in sign). Trends between faces are barely tested. No measured case had a halogen, a precursor or a large ligand, or was on Mo or a compound.", "A random 75 early fragments were searched again, about three times as hard and from another seed. In rev-vdW-DF2 that found a state over 0.1 eV lower (3% of a mean formation energy) in 6 of them, by at most 0.8 eV. The larger ones among them had had about 50 to 65 starts on PET-MAD, where later ones have 112."], "formation_energy_eV": {"reaction": "2 CH4(g) → CH3CH* + 2 H2(g)", "rev-vdW-DF2": 1.03, "r²SCAN+rVV10": 1.01, "optB88-vdW": 1.12, "RPBE": 1.87, "range": "0.86 eV, 68% of their mean size (0.11 eV without RPBE)", "signs": "agree"}, "in_rev-vdW-DF2": {"bonded": "C to 4 Rh; H to 2 Rh", "bonds_to_the_slab_Å": {"C1–Rh(s)": [2.04, 2.04, 2.53, 2.53], "H2–Rh(s)": [1.92, 1.93]}, "own_bonds_Å": {"C1–H2": 1.24, "C1–C3": 1.52, "C3–H4": 1.1, "C3–H5": 1.1, "C3–H6": 1.1}, "bader_charge_e": -0.24, "bader_charges_e": {"C1": -0.31, "H2": -0.04, "C3": 0.03, "H4": 0.03, "H5": 0.03, "H6": 0.03}, "work_function_eV": {"clean": 5.37, "with_it": 5.0}, "d_band_centre_of_the_bonded_atoms_when_clean_eV": -1.69, "largest_move_of_a_slab_atom_Å": 0.08, "wavenumbers_cm-1": "101 129 138 217 371 410 798 937 956 993 1240 1330 1408 1409 1612 2918 2978 3007", "poses_and_their_eV_above_it_on_the_structures_mesh": [["C to 4 Rh; H to 2 Rh", 0.0], ["C to 2 Rh", 0.08]], "structure_Å": "C1 0.00 0.00 1.28; H2 1.24 0.00 1.28; C3 -0.32 0.00 2.76; H4 -1.41 -0.01 2.92; H5 0.09 0.89 3.25; H6 0.11 -0.89 3.25; Rh(s) -0.98 1.33 0.07; Rh(s) -0.98 -1.33 0.07; Rh(s) 1.71 1.38 0.02; Rh(s) 1.71 -1.38 0.02"}, "run_times": ["a search for a fragment's poses with the learned potential PET-MAD (86 atoms): 167 s on 16 vCPUs (AMD EPYC).", "relaxations with a learned potential, and not DFT (86 atoms): 5 s on one shared H100.", "rev-vdW-DF2 relaxation of a slab, 6 runs (80 to 86 atoms): 67 to 287 s each on 16 vCPUs (Intel Xeon).", "rev-vdW-DF2 single point on a slab, with a search for lower electronic states, 4 runs (80 to 86 atoms): 36 to 1,123 s each on 16 vCPUs (AMD EPYC, Intel Xeon).", "r²SCAN+rVV10 single point on a slab, with a search for lower electronic states, 2 runs (80 to 86 atoms): 157 to 263 s each on 16 vCPUs (AMD EPYC, Intel Xeon).", "optB88-vdW single point on a slab, with a search for lower electronic states, 2 runs (80 to 86 atoms): 84 to 129 s each on 16 vCPUs (AMD EPYC, Intel Xeon).", "RPBE single point on a slab, with a search for lower electronic states, 2 runs (80 to 86 atoms): 71 to 153 s each on 16 vCPUs (AMD EPYC, Intel Xeon).", "rev-vdW-DF2 force constants of an adsorbate by finite differences in the DFT code (86 atoms): 903 s on 16 vCPUs (AMD EPYC)."]}